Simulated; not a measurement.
{"formula": "Y6PaO12", "space_group": "R-3", "property": "orbital make-up of the electronic states", "method": {"name": "r²SCAN, with Löwdin's projections of the states", "program": "our DFT code", "known_error": "In our tests on 61 crystals, our DFT code and VASP agreed within 0.05 eV on a centre and 1 point on a share nine times in ten, but another choice of orbitals often changes a share by 10 to 60% of itself, and typically moves a centre by 0.1 eV, or by 0.3 for an early metal's d and 0.7 for a metal's p."}, "notes": ["Our DFT code projects the states on free atoms' orbitals, made orthogonal by Löwdin's method, and our own script averages over energy, so counts and shares are approximate.", "A shell's centre is the mean energy of the middle 80% of its filled states, over all its element's atoms, and its marks are the means around their 10% and 90% points. Its count includes its share of the bonds, so a formally empty shell has one too.", "What a shell has below the lowest energy that is counted, as in the 2s bands of N, O and F, is left out, so its count can be short.", "Energies are from the Fermi level, and states are counted down to −12 eV. A shell may have gaps between its marks, so its centre is a mean and needn't be a level. Weight in a distant band can pull a mark far out, and the centre too.", "In reality the 5f states of Pa are much changed by spin–orbit coupling and by correlation, which are left out, so their figures are only a rough guide.", "Densities of states are of both spins, and are converged to about 5%, except beside narrow peaks and in dips. Those at the Fermi level are averaged over about 0.1 eV, so beside a steep edge they take in its tail.", "The rest of the states lies in shells that aren't named, such as most elements' outer s, or in no orbital, as between the atoms. Most metals' empty p shells aren't projected on, so their neighbours' counts and shares take in part of that weight.", "The d shells of Y and Pa are wide enough to take in part of the neighbours' states, so their weight in the filled states and at the Fermi level can be too high.", "The remaining notes are on the crystal's structure and ground state.", "Few compounds of Pa have been made, so a missing competing phase is likelier than usual.", "Without a U, r²SCAN can turn an insulating oxide or halide with moments into a metal.", "r²SCAN can give a metal moments that are too large, or that the real one lacks, and can choose the wrong order."], "structure": {"cell": {"a": 10.018, "c": 9.326}, "sites": [["Y", "18f", 0.0423, 0.2544, 0.6463], ["Pa", "3a", 0, 0, 0], ["O", "18f", 0.0332, 0.2188, 0.3969], ["O", "18f", 0.0368, 0.2054, 0.8886]], "relaxed_in": "r²SCAN", "starting_structure": "a calculated one from the Alexandria database"}, "values": {"filled_shells": {"Y 4d": {"electrons_per_atom": 1.2, "centre_eV": -2.19, "lower_mark_eV": -3.2, "upper_mark_eV": -1.0}, "Pa 6d": {"electrons_per_atom": 1.6, "centre_eV": -3.03, "lower_mark_eV": -3.6, "upper_mark_eV": -1.7}, "Pa 5f": {"electrons_per_atom": 1.5, "centre_eV": -1.58, "lower_mark_eV": -2.7, "upper_mark_eV": -0.3}, "O 2p": {"electrons_per_atom": 4.8, "centre_eV": -1.69, "lower_mark_eV": -3.1, "upper_mark_eV": -0.4}}, "states_at_the_fermi_level_per_eV_per_atom": 0.56, "mean_states_per_eV_per_atom_in_ranges_from_the_fermi_level": {"−1.5 to 0 eV": 1.05, "−0.3 to 0 eV": 0.72, "0 to 0.3 eV": 0.18, "0 to 1.5 eV": 0.036}, "shares_at_the_fermi_level_percent": {"O 2p": 91, "Y 4d": 2, "Pa 5f": 2, "the rest": 4}, "states_at_the_fermi_level_per_eV_per_atom_of_its_element": {"Y 4d": 0.041, "Pa 6d": 0.015, "Pa 5f": 0.22, "O 2p": 0.81}}, "ground_state": {"method": "r²SCAN", "program": "our DFT code", "energy_above_hull_meV_per_atom": 51, "magnetic_order": "ferromagnetic"}, "notes_on_the_results": {"notes": ["Within 1.5 eV of the Fermi level the density of states, per eV and atom and averaged over about 0.1 eV, is highest (1.33) at −1.00 eV. Within 1.5 eV of the Fermi level it is lowest (0.000) at the upper end of that range.", "The remaining notes are on the crystal's structure and ground state.", "The ground state's Fermi level lies about 0.1 eV below a gap of about 3.7 eV, with 1 hole between them for every 19 atoms."]}, "run_times": {"this_property": ["Our DFT code, r²SCAN single point with density of states (19 atoms, 6×6×6 k-mesh, 11×11×11 k-mesh for the density of states, spin-polarised): 2.0 min on 16 vCPUs (Intel Xeon)."]}}